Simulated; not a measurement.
{"step": "Al(CH3CH(CH2)CH3)3I* + TiI3* → Al(CH3CH(CH2)CH3)2I* + Ti(CH3CH(CH2)CH3)I3*", "abbreviations": {"CH3CH(CH2)CH3": "isobutyl, C4H9"}, "face": "Al₃Ti(110)", "about": "Part of a network of reactions for the thermal atomic layer deposition of Al3Ti on itself. The slab was cut from the crystal at rev-vdW-DF2's lattice (a = 3.833, c = 8.610 Å), and is 8.1 Å thick, with its lowest 57% of atoms held and Al outermost. In rev-vdW-DF2 it had the lowest surface energy of 23 endings of 9 low-index faces that aren't polar, each in its smallest cell, at chemical potentials midway between those of the film's equilibria with its two neighbouring solids. In rev-vdW-DF2's tests of this slab with Cl, CO and an adatom, a finer k-mesh than the energies' moved an energy of adsorption by up to 0.03 eV (1.9%), a wider cell (where the site was the same) by 0.007 eV (0.5%), and more held layers by 0.07 eV (4.5%), where the percentages are of those energies' mean size.", "method": "Plane-wave PAW DFT in our DFT code. rev-vdW-DF2 made the structures and vibrations, from starts that learned potentials proposed, and r²SCAN+rVV10, optB88-vdW and RPBE are single points on those structures. optB88-vdW is close kin to rev-vdW-DF2, so their agreement shows little, and RPBE has no dispersion, so it binds large fragments too weakly. A star marks what is adsorbed. Each fragment is alone in its cell on a clean face, where a film that grows is crowded and rough. Energies are electronic, with no zero-point energy unless they say so. The slab is Al88Ti24, with its lowest 64 atoms held, in a cell of 1.87 nm² by 30 Å, with a dipole correction. Its k-mesh is 2×2 shifted for structures and 2×2 shifted for energies, which are extrapolated from a Gaussian smearing of 0.2 eV. Each energy had a search for lower electronic states. rev-vdW-DF2's also tested for a magnet, and the other methods have spin only where it found one. Wavenumbers are with the slab held still, so by the reduced mass the stretch of a bond to one of its atoms is too low, by up to about half where that atom is much the lighter. Reactants and products are each at their lowest found, and apart, from runs that aren't among those timed here. Atoms count as bonded within 1.22 times the sum of their covalent radii plus 0.1 Å, and hollows of different stacking aren't told apart.", "search": "The learned potential PET-MAD began 18 scans and 40 guesses with the bonds half made, and refined the lowest, which it also tried at 24 other places. Another learned potential climbed from 32 copies of the lowest tops. DFT tried 4 of the lowest paths, and a lower one may exist. Moves between sites and conformers are taken to be faster than the step. One calculator jumped between all these structures, which is the likely cause of any warning on its trajectory's energy.", "known_errors": ["Against 15 barriers of small molecules on Ru, Rh, Ir and NiAl, derived from measurements (three are those of functionals that match molecular beams, one of them RPBE), the mean absolute error was 0.41 eV (46% of the mean size) in rev-vdW-DF2, 0.50 (55%) in r²SCAN+rVV10, 0.35 (39%) in optB88-vdW and 0.16 (18%) in RPBE. On average rev-vdW-DF2 put the 7 from the gas 0.56 eV (77%) too low, the 5 splittings on the surface 0.29 eV (31%) too low and the 3 recombinations 0.28 eV (22%) too high. In rev-vdW-DF2, 29 differences between them of over 0.2 eV (0.87 on average) were 58% off, and 86% had the right sign. So rev-vdW-DF2 missed our pass mark (0.2 eV and 25%, with differences under 50% off and 85% right in sign). RPBE met it. Trends between faces are barely tested. No measured case had a halogen, a precursor or a large ligand, or was on Mo or a silicide.", "In all 26 whole reactions that were checked against tabulated enthalpies (of metal halides, carbonyls and RuO₄), all four methods put the way from the gaseous precursor to the film too far uphill, by a mean 1.6 to 1.9 eV a molecule (47% to 57% of the mean size). Their spread doesn't show this error, and how it's shared among the steps is unknown.", "A random 162 steps were searched again on PET-MAD alone, about three times as hard and from another seed. In rev-vdW-DF2 its top was over 0.1 eV lower (about 14% of a typical barrier) in 24, and that much higher in 11. Only 10 of the lower ones were converged saddles that lead to the products, and those were at most 0.5 eV lower.", "As a test of the program alone, VASP made r²SCAN+rVV10 single points on the same structures for 1099 steps of smaller fragments without spin. Its barriers differed from our DFT code's by a mean 0.004 eV (0.6% of their mean size), and by at most 0.03."], "outcome": "On the lowest proposed path DFT couldn't converge this step's saddle, so the barrier is only an estimate, which may be too high or too low. The top is no stationary point: DFT relaxed it with its reacting coordinates held where PET-MAD's path was highest, and with springs on any other bond within the adsorbate that was about to part. ", "reaction_energy_eV": {"rev-vdW-DF2": -0.28, "r²SCAN+rVV10": -0.44, "optB88-vdW": -0.11, "RPBE": 0.23, "range": "0.67 eV, 253% of their mean size (0.33 eV without RPBE)", "signs": "differ, but only by RPBE's"}, "in_rev-vdW-DF2": {"apart": {"Al(CH3CH(CH2)CH3)3I*": "I to 1 Al", "TiI3*": "Ti to 4 Al and 1 Ti; I to 1 Al (×2); I to 2 Al", "Al(CH3CH(CH2)CH3)2I*": "Al to 3 Al and 1 Ti; C to 1 Al; I to 1 Al", "Ti(CH3CH(CH2)CH3)I3*": "Ti to 4 Al and 1 Ti; C to 1 Al; I to 1 Al (×3)"}, "at_the_top": {"bonds_to_the_slab_Å": {"C15–Al(s)": [2.12], "I41–Al(s)": [3.09], "Ti42–Ti(s)": [2.69], "Ti42–Al(s)": [2.79, 2.9, 2.98, 3.17], "I43–Al(s)": [2.95], "I44–Al(s)": [2.71], "I45–Al(s)": [3.04, 3.15]}, "own_bonds_Å": {"Al1–C2": 1.97, "C2–C5": 1.53, "C5–C7": 1.53, "C5–C11": 1.53, "C15–C18": 1.55, "C18–C20": 1.53, "C18–C24": 1.53, "Al1–C28": 1.97, "C28–C31": 1.54, "C31–C33": 1.53, "C31–C37": 1.53, "Al1–I41": 2.61, "Ti42–I43": 2.75, "Ti42–I44": 2.98, "Ti42–I45": 2.83}, "bader_charge_e": -1.62, "bader_charges_e": {"Al1": 2.11, "C2": -0.69, "C5": 0.1, "C7": 0.02, "C11": 0.03, "C15": -0.63, "C18": 0.07, "C20": 0.01, "C24": 0.02, "C28": -0.68, "C31": 0.08, "C33": 0.01, "C37": 0.02, "I41": -0.71, "Ti42": 0.99, "I43": -0.58, "I44": -0.64, "I45": -0.58}, "work_function_eV": {"clean": 4.31, "with_it": 4.15}, "d_band_centre_of_the_bonded_atoms_when_clean_eV": 1.23, "moment_of_the_cell_μB": 0.99, "largest_move_of_a_slab_atom_Å": 0.55}}, "notes": ["Whatever has over nine atoms other than H is in a wider cell than the rest. Each energy is taken against its own cell's clean slab.", "Another path has a saddle in rev-vdW-DF2, at +0.64 eV from this top."], "doubts": ["Some of these results are doubtful; see the notes after them."], "notes_on_the_results": {"doubts": ["Ti(CH3CH(CH2)CH3)I3* has a moment in r²SCAN+rVV10 that differs from rev-vdW-DF2's by over 2 μB, so that energy may include the slab's own magnetism.", "The top has a moment in r²SCAN+rVV10 that differs from rev-vdW-DF2's by over 2 μB, so that energy may include the slab's own magnetism."]}, "run_times": ["a search for a fragment's poses with the learned potential PET-MAD (153 atoms): 1,947 s on 16 vCPUs (AMD EPYC).", "a search for a step's saddles with the learned potential PET-MAD (157 atoms): 5,733 s on 16 vCPUs (Intel Xeon).", "rev-vdW-DF2 search for a saddle and its ends in our DFT code, with the learned potential PET-MAD choosing the steps, 2 runs (157 atoms): 401 to 9,651 s each on 16 vCPUs (AMD EPYC).", "rev-vdW-DF2 relaxation of a slab in our DFT code (112 atoms): 39 s on 16 vCPUs (AMD EPYC).", "rev-vdW-DF2 single point on a slab in our DFT code, with a search for lower electronic states, 3 runs (112 to 157 atoms): 28 to 284 s each on 16 vCPUs (AMD EPYC).", "r²SCAN+rVV10 single point on a slab in our DFT code, with a search for lower electronic states, 2 runs (112 to 157 atoms): 76 to 2,455 s each on 16 vCPUs (AMD EPYC, Intel Xeon).", "optB88-vdW single point on a slab in our DFT code, with a search for lower electronic states, 2 runs (112 to 157 atoms): 32 to 300 s each on 16 vCPUs (AMD EPYC, Intel Xeon).", "RPBE single point on a slab in our DFT code, with a search for lower electronic states, 2 runs (112 to 157 atoms): 31 to 157 s each on 16 vCPUs (AMD EPYC).", "searches for saddles and their ends with a learned potential, and not DFT (157 atoms): 42 s on one shared H100.", "rev-vdW-DF2 force constants of an adsorbate by finite differences in our DFT code, 8 runs (157 atoms): 1,393 to 2,994 s each on 16 vCPUs (AMD EPYC, Intel Xeon)."]}